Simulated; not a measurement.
{"formula": "BaCo2V2O8", "space_group": "R-3", "property": "relaxed structure and formation energy", "method": {"name": "r²SCAN+U (U = 2.3 eV on Co and 1 eV on V)", "program": "dft", "known_error": "On oxides and halides with a U in our tests, it missed measured formation enthalpies by 0.03 eV per atom and volumes by 1% on average. Its competing phases and elements may have used any of our builds. Put on one zero, their energies agreed within 0.13 meV per atom in nine of ten, but about one magnetic run in fifty ended in another state."}, "notes": ["A learned potential took the relaxation's first steps, and DFT finished it. No distortion of lower symmetry was looked for, except any that an order of spins or orbitals brings, so the crystal may be unstable against one.", "The hull is built from a list of measured and predicted phases of these elements, in the same method. Most of those were relaxed by a learned potential and then loosely by DFT, which in a few left the potential's cell as it was.", "The energies of the metals with a U, and of O₂, F₂ and Cl₂, each have a shift that is fitted to measured formation enthalpies.", "A label such as O1 counts that element's sites, in the structure's order.", "The formation energy is relative to bcc Ba, Co's fitted energy, V's fitted energy and O₂'s fitted energy.", "In our tests on oxides, the gap in r²SCAN with a U missed measured ones by 0.5 eV on average, and was about as often too wide as too narrow.", "r²SCAN+U can choose the wrong magnetic order, or give one to a crystal that really has none."], "caution": "Some of these results are doubtful; see the notes after them.", "values": {"formation_energy_eV_per_atom": -2.319, "energy_above_hull_meV_per_atom": 8, "band_gap_eV": 2.65, "gap_is_direct": false, "least_direct_gap_eV": 2.75, "density_g_per_cm3": 4.82, "volume_Å3_per_atom": 12.87, "magnetic_order": "antiferromagnetic", "kind_of_order_is_decided_in_this_method": true, "net_moment_μB_per_formula_unit": 0.0, "dimensions_of_bonding": 3, "is_polar": false, "nearest_neighbours_Å": {"V–O": 1.66, "Co–O": 2.07, "Ba–O": 2.96}, "neighbours": {"Ba": "12 O (6 at 2.96 and 6 at 3.04 Å) [BaO₁₂ cuboctahedron]", "Co": "6 O (3 at 2.07 and 3 at 2.10 Å) [CoO₆ octahedron, angles 86 to 95°]", "V": "4 O (1 at 1.66 and 3 at 1.74 Å) [VO₄ tetrahedron]", "O1": "1 V at 1.66 Å and 3 Ba at 2.96 Å", "O2": "1 V at 1.74 Å, 2 Co at 2.07 and 2.10 Å and 1 Ba at 3.04 Å"}, "shortest_distances_of_other_pairs_Å": {"Co–Co": 2.94, "Co–V": 3.34, "V–V": 3.42, "Ba–V": 3.57, "Ba–Co": 3.85}, "lowest_mixture_of_other_formulas": [{"formula": "Co3V2O8", "space_group": "Cmce", "share_of_atoms": 0.5, "formation_energy_eV_per_atom": -1.917, "structure_is_from": "the Materials Project"}, {"formula": "Ba2V2O7", "space_group": "P-1", "share_of_atoms": 0.423, "formation_energy_eV_per_atom": -2.956, "structure_is_from": "the Materials Project"}, {"formula": "CoO", "space_group": "P6_3mc", "share_of_atoms": 0.077, "formation_energy_eV_per_atom": -1.233, "structure_is_from": "the Materials Project"}], "energy_above_that_mixture_meV_per_atom": -15}, "measured": ["Measured on BaV2Co2O8 (I41/acd): volume 12.53 Å³/atom (diffraction).", "Measured on BaV2Co2O8 (I41/acd): volume 12.55 Å³/atom (298 K, diffraction)."], "structure": {"cell": {"a": 5.077, "c": 22.474}, "sites": [["Ba", "3a", 0, 0, 0], ["Co", "6c", 0, 0, 0.1714], ["V", "6c", 0, 0, 0.4238], ["O", "6c", 0, 0, 0.35], ["O", "18f", 0.014, 0.3323, 0.1135]], "relaxed_in": "r²SCAN+U (U = 2.3 eV on Co and 1 eV on V)", "before_relaxation": {"source": "a calculated one from the Open Quantum Materials Database", "space_group": "R-3", "cell": {"a": 5.042, "c": 22.517}, "sites": [["Ba", "3a", 0, 0, 0], ["Co", "6c", 0, 0, 0.1709], ["V", "6c", 0, 0, 0.4235], ["O", "6c", 0, 0, 0.3486], ["O", "18f", 0.0061, 0.3261, 0.1129]]}}, "notes_on_the_results": {"notes": ["Through its 12 O, Ba shares faces with 2 Co, edges with 6 Ba and 6 V, and corners with 6 Co. Through its 6 O, Co shares a face with 1 Ba, edges with 3 Co, and corners with 3 Ba and 6 V. Through its 4 O, V shares edges with 3 Ba, and corners with 6 Co.", "The crystal lies 8 meV per atom above another structure of this formula, a measured one (COD 1560796) in space group I4_1/acd. That structure has a formation energy of −2.327 eV per atom and 12.6 Å³ per atom, and is listed with 52 atoms in its primitive cell. On its own mesh of k-points, that structure's gap is 2.9 eV in r²SCAN+U (a full calculation may find another magnetic order, and a gap that differs by about 1 eV).", "The CoO in the mixture lies 4 meV per atom below its usual form, which is in space group Fm-3m (COD 1533087).", "Occupations of the d shells' natural orbitals, out of 1 for each spin, with U = 2.3 eV on Co and 1 eV on V: Co, majority 1.00, 0.99 × 2, 0.98 × 2 and minority 0.99 × 2, 0.12 × 2, 0.04; V, 0.36, 0.35 × 2, 0.29 × 2 in both spins.", "The electrons with a U may settle in several states, and this is the lowest that a search found in this cell.", "The band gap is indirect, from a point near k = (0.34, 0.33, 0.03) to the zone-boundary point k = (0.5, 0, 0.5). The least direct gap lies at a point near k = (0.59, −0.2, 0.27). Here k is in the reciprocal axes of the conventional cell."]}, "run_times": {"relaxation_and_ground_state": ["The learned potential PET-OMat, first guess at the structure, which DFT may not use (13 atoms): 11 s on 4 vCPUs (AMD EPYC).", "r²SCAN+U single point, 10 runs (13 atoms): from 6 s (64 k-points, light settings) to 13 s (32 k-points, spin-polarised, light settings) on 4 vCPUs (AMD EPYC), summing to 1.7 min.", "r²SCAN+U single point, 8 runs (spin-polarised): from 10 s (13 atoms, 256 k-points) to 25 s (26 atoms, 64 k-points, light settings) on 16 vCPUs (AMD EPYC), summing to 2.0 min.", "r²SCAN+U search for the lowest filling of the orbitals, 2 runs (13 atoms, 25 k-points, spin-polarised, light settings): 11 to 76 s each on 4 vCPUs (AMD EPYC).", "r²SCAN+U relaxation (13 atoms, 64 k-points, spin-polarised, 8 steps): 9 s on 16 vCPUs (AMD EPYC).", "r²SCAN+U single point with band energies, 3 runs (13 atoms, 256 k-points, spin-polarised): from 20 s (bands at 54 k-points) to 26 s (bands at 68 k-points) on 16 vCPUs (AMD EPYC), summing to 67 s.", "Together these used 66 vCPU-minutes."]}}